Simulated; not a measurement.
{"formula": "Ba2MgIn2", "space_group": "C2/m", "property": "orbital make-up of the electronic states", "method": {"name": "r²SCAN, with Löwdin's projections of the states", "program": "our DFT code", "known_error": "In our tests on 61 crystals, our DFT code and VASP agreed within 0.05 eV on a centre and 1 point on a share nine times in ten, but another choice of orbitals often changes a share by 10 to 60% of itself, and typically moves a centre by 0.1 eV, or by 0.3 for an early metal's d and 0.7 for a metal's p."}, "notes": ["Our DFT code projects the states on free atoms' orbitals, made orthogonal by Löwdin's method, and our own script averages over energy, so counts and shares are approximate.", "A shell's centre is the mean energy of the middle 80% of its filled states, over all its element's atoms, and its marks are the means around their 10% and 90% points. Its count includes its share of the bonds, so a formally empty shell has one too.", "Energies are from the Fermi level, and states are counted down to −17 eV. A shell may have gaps between its marks, so its centre is a mean and needn't be a level. Weight in a distant band can pull a mark far out, and the centre too.", "Densities of states are of both spins, and are converged to about 5%, except beside narrow peaks and in dips. Those at the Fermi level are averaged over about 0.1 eV, so beside a steep edge they take in its tail.", "The rest of the states lies in shells that aren't named, such as most elements' outer s, or in no orbital, as between the atoms. Most metals' empty p shells aren't projected on, so their neighbours' counts and shares take in part of that weight.", "The empty d shell of Ba is projected on for the shares, and not for the counts.", "The d shell of Ba is wide enough to take in part of the neighbours' states, so its weight at the Fermi level can be too high.", "These states are calculated without spin–orbit coupling, which would split Ba 5p and In 5p."], "structure": {"cell": {"a": 12.191, "b": 5.38, "c": 12.513, "beta": 116.91}, "sites": [["Ba", "4i", 0.0876, 0, 0.3865], ["Ba", "4i", 0.3155, 0, 0.8292], ["Mg", "4i", 0.3604, 0, 0.1383], ["In", "4i", 0.0798, 0, 0.941], ["In", "4i", 0.3876, 0, 0.3902]], "relaxed_in": "r²SCAN", "starting_structure": "a calculated one from the Alexandria database"}, "values": {"filled_shells": {"Ba 5p": {"electrons_per_atom": 6.0, "centre_eV": -14.12, "lower_mark_eV": -14.4, "upper_mark_eV": -14.0}, "In 5s": {"electrons_per_atom": 1.5, "centre_eV": -5.23, "lower_mark_eV": -6.4, "upper_mark_eV": -2.8}, "In 5p": {"electrons_per_atom": 3.1, "centre_eV": -1.27, "lower_mark_eV": -4.5, "upper_mark_eV": -0.2}}, "states_at_the_fermi_level_per_eV_per_atom": 0.69, "mean_states_per_eV_per_atom_in_ranges_from_the_fermi_level": {"−1.5 to 0 eV": 0.72, "−0.3 to 0 eV": 0.77, "0 to 0.3 eV": 0.81, "0 to 1.5 eV": 0.66}, "shares_at_the_fermi_level_percent": {"In 5p": 48, "Ba 5d": 42, "In 5s": 1, "the rest": 9}, "states_at_the_fermi_level_per_eV_per_atom_of_its_element": {"Ba 5d": 0.73, "In 5s": 0.023, "In 5p": 0.84}}, "ground_state": {"method": "r²SCAN", "program": "our DFT code", "energy_above_hull_meV_per_atom": 35, "magnetic_order": "none"}, "notes_on_the_results": {"notes": ["Within 1.5 eV of the Fermi level the density of states, per eV and atom and averaged over about 0.1 eV, is highest (0.96) at −0.45 eV. It stays above half of that from −1.23 to +0.42 eV. Within 1.5 eV of the Fermi level it is lowest (0.19) at +0.65 eV."]}, "run_times": {"this_property": ["Our DFT code, r²SCAN single point with density of states, 2 runs (10 atoms, 8×8×8 k-mesh, 14×14×14 k-mesh for the density of states): 2.2 to 2.5 min each on 16 vCPUs (AMD EPYC).", "Of these, the runs added for the analysis of the shells (methods run: r²SCAN) used 39 vCPU-minutes.", "Of these, the runs added for the analysis of the Fermi level (methods run: r²SCAN) used 35 vCPU-minutes.", "A calculation may also rest on runs that weren't added for it."]}}